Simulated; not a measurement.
{"formula": "Sr2GeSe2S2", "space_group": "P2_1/m", "property": "electronic permittivity and Born charges", "method": {"name": "HSE06 perturbation theory, with the ions held, on the structure from r²SCAN+rVV10", "program": "dft", "known_error": "In our tests of HSE06 on 19 crystals without moments, the electronic permittivity was typically 2% from the measured one, and at worst 35% too low."}, "notes": ["The indices and the reflectance, at normal incidence, hold well below the gap and above the vibrations, and the polarisability is by Clausius and Mossotti's relation. A single permittivity is a mean over directions, and the single index and the reflectance follow from the mean electronic permittivity. The principal indices are listed lowest first, and the birefringence is their spread.", "Tensors have x along a and y in the plane of a and b, and a Born tensor is that of the atom at its site's listed position, with a row for each direction of the field. An element's sites are numbered in the structure's order.", "The structure's stability wasn't tested in HSE06.", "The remaining notes are on the crystal's structure and ground state.", "The gap in r²SCAN+rVV10 is typically 20 to 30% too narrow, by our tests."], "structure": {"cell": {"a": 6.89, "b": 6.706, "c": 8.326, "beta": 107.73}, "sites": [["Sr", "2e", 0.2238, 0.25, 0.0563], ["Sr", "2e", 0.238, 0.25, 0.558], ["Ge", "2e", 0.7744, 0.25, 0.196], ["Se", "2e", 0.5908, 0.25, 0.3908], ["Se", "2e", 0.5983, 0.25, 0.9079], ["S", "4f", 0.0096, 0.0029, 0.7471]], "relaxed_in": "r²SCAN+rVV10", "starting_structure": "a guess, made by putting other elements into another crystal's structure, and relaxing or resizing it with learned potentials"}, "values": {"electronic_permittivity": 5.01, "refractive_index": 2.24, "principal_refractive_indices": [2.223, 2.224, 2.271], "birefringence": 0.048, "reflectance_below_the_gap": 0.146, "electronic_polarisability_Å3_per_formula_unit": 25.0, "electronic_permittivity_tensor": [[4.96, 0, -0.06], [0, 4.94, 0], [-0.06, 0, 5.13]], "born_charges_e": [{"site": "Sr1", "mean": 2.41, "tensor": [[2.72, 0, -0.27], [0, 2.48, 0], [-0.02, 0, 2.03]]}, {"site": "Sr2", "mean": 2.78, "tensor": [[2.53, 0, 0.24], [0, 2.59, 0], [-0.03, 0, 3.23]]}, {"site": "Ge", "mean": 2.46, "tensor": [[2.48, 0, -0.13], [0, 2.16, 0], [-0.11, 0, 2.75]]}, {"site": "Se1", "mean": -2.01, "tensor": [[-2.48, 0, 0.62], [0, -1.53, 0], [0.79, 0, -2.01]]}, {"site": "Se2", "mean": -1.89, "tensor": [[-1.63, 0, -0.38], [0, -1.51, 0], [-0.58, 0, -2.52]]}, {"site": "S", "mean": -1.88, "tensor": [[-1.81, 0, -0.04], [0.15, -2.1, 0.08], [-0.03, -0.01, -1.74]]}]}, "ground_state": {"method": "r²SCAN+rVV10", "program": "dft", "energy_above_hull_meV_per_atom": 0, "magnetic_order": "none"}, "run_times": {"this_property": ["HSE06 single point (14 atoms, 18 k-points): 17 s on 16 vCPUs (Intel Xeon).", "HSE06 DFPT permittivity and Born charges with their ground state (14 atoms, 18 k-points, further k-points of its own for the field's response): 13 min on 32 vCPUs (Intel Xeon).", "Together these used 6.9 vCPU-hours."]}}